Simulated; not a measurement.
{"step": "SiH2CH3* → CH3* + SiH2*", "face": "CoSi₂(110)", "about": "Part of a network of reactions for the thermal atomic layer deposition of CoSi2 on itself. The slab was cut from the crystal at rev-vdW-DF2's lattice (a = 5.349 Å), and is 7.6 Å thick, with its lowest 60% of atoms held and Co and Si outermost. In rev-vdW-DF2 its surface energy is 16% above that of the lowest face that was tried, (111), at chemical potentials midway between those of the film's equilibria with its two neighbouring solids. In rev-vdW-DF2's tests of this slab with Cl, CO and an adatom, a finer k-mesh than the energies' moved an energy of adsorption by up to 0.03 eV (1.8%), a wider cell (where the site was the same) by 0.02 eV (1.3%), and more held layers by 0.03 eV (1.8%), where the percentages are of those energies' mean size.", "method": "Plane-wave PAW DFT in our DFT code. rev-vdW-DF2 made the structures and vibrations, from starts that learned potentials proposed, and r²SCAN+rVV10, optB88-vdW and RPBE are single points on those structures. optB88-vdW is close kin to rev-vdW-DF2, so their agreement shows little, and RPBE has no dispersion, so it binds large fragments too weakly. A star marks what is adsorbed. Each fragment is alone in its cell on a clean face, where a film that grows is crowded and rough. Energies are electronic, with no zero-point energy unless they say so. The slab is Co30Si60, with its lowest 54 atoms held, in a cell of 1.21 nm² by 25 Å, with a dipole correction. Its k-mesh is 2×2 shifted for structures and 3×3 shifted for energies, which are extrapolated from a Gaussian smearing of 0.2 eV. Each energy had a search for lower electronic states. rev-vdW-DF2's also tested for a magnet, and the other methods have spin only where it found one. Wavenumbers are with the slab held still, so by the reduced mass the stretch of a bond to one of its atoms is too low, by up to about half where that atom is much the lighter. Reactants and products are each at their lowest found, and apart, from runs that aren't among those timed here. Atoms count as bonded within 1.22 times the sum of their covalent radii plus 0.1 Å, and hollows of different stacking aren't told apart.", "search": "The learned potential PET-MAD began 18 scans and 40 guesses with the bonds half made, and refined the lowest, which it also tried at 24 other places. Another learned potential climbed from 32 copies of the lowest tops. DFT tried 3 of the lowest paths, and a lower one may exist. Moves between sites and conformers are taken to be faster than the step. One calculator jumped between all these structures, which is the likely cause of any warning on its trajectory's energy.", "known_errors": ["Against 15 barriers of small molecules on Ru, Rh, Ir and NiAl, derived from measurements (three are those of functionals that match molecular beams, one of them RPBE), the mean absolute error was 0.41 eV (46% of the mean size) in rev-vdW-DF2, 0.50 (55%) in r²SCAN+rVV10, 0.35 (39%) in optB88-vdW and 0.16 (18%) in RPBE. On average rev-vdW-DF2 put the 7 from the gas 0.56 eV (77%) too low, the 5 splittings on the surface 0.29 eV (31%) too low and the 3 recombinations 0.28 eV (22%) too high. In rev-vdW-DF2, 29 differences between them of over 0.2 eV (0.87 on average) were 58% off, and 86% had the right sign. So rev-vdW-DF2 missed our pass mark (0.2 eV and 25%, with differences under 50% off and 85% right in sign). RPBE met it. Trends between faces are barely tested. No measured case had a halogen, a precursor or a large ligand, or was on Mo or a silicide.", "A random 162 steps were searched again on PET-MAD alone, about three times as hard and from another seed. In rev-vdW-DF2 its top was over 0.1 eV lower (about 14% of a typical barrier) in 24, and that much higher in 11. Only 10 of the lower ones were converged saddles that lead to the products, and those were at most 0.5 eV lower.", "As a test of the program alone, VASP made r²SCAN+rVV10 single points on the same structures for 1099 steps of smaller fragments without spin. Its barriers differed from our DFT code's by a mean 0.004 eV (0.6% of their mean size), and by at most 0.03."], "outcome": "The top is a saddle that was converged on DFT's forces, with a negative curvature along its mode. DFT relaxations from its two sides gave the structures before and after it. Those could stop at 0.05 eV/Å, so either may be a shelf and no true minimum.", "top_above_the_reactants_eV": {"rev-vdW-DF2": 1.14, "r²SCAN+rVV10": 1.15, "optB88-vdW": 1.18, "RPBE": 1.34, "range": "0.20 eV, 17% of their mean size (0.04 eV without RPBE)"}, "reaction_energy_eV": {"rev-vdW-DF2": 0.32, "r²SCAN+rVV10": 0.25, "optB88-vdW": 0.39, "RPBE": 0.44, "range": "0.19 eV, 54% of their mean size (0.14 eV without RPBE)", "signs": "agree"}, "rates": {"about": "By transition-state theory, at kT/h over the highest in free energy of the top and the two sides, with no tunnelling, diffusion or count of equivalent paths. Where two fragments meet, a constant is per site, and is to be multiplied by both coverages. The adsorbate's atoms vibrate harmonically on a rigid slab, with imaginary modes and those under 50 cm⁻¹ raised to that, which understates the entropy of what is loosely bound.", "°C": [200, 300, 400], "forward": {"rev-vdW-DF2_zero_point_change_to_the_top_eV": -0.03, "rev-vdW-DF2_prefactor_over_the_top_at_300_°C_per_s": "2.7e+12", "log10_rate_constant_per_s": {"rev-vdW-DF2": [0.5, 2.6, 4.1], "r²SCAN+rVV10": [0.5, 2.6, 4.1], "optB88-vdW": [0.2, 2.4, 3.9], "RPBE": [-1.5, 0.9, 2.7], "range": [2.0, 1.7, 1.4], "range_without_RPBE": [0.3, 0.2, 0.2]}}, "backward": {"rev-vdW-DF2_zero_point_change_to_the_top_eV": 0.01, "rev-vdW-DF2_prefactor_over_the_top_at_300_°C_per_s": "5.5e+12", "log10_rate_constant_per_s": {"rev-vdW-DF2": [3.8, 5.4, 6.5], "r²SCAN+rVV10": [3.0, 4.7, 5.9], "optB88-vdW": [4.2, 5.7, 6.8], "RPBE": [3.0, 4.7, 5.9], "range": [1.2, 1.0, 0.9], "range_without_RPBE": [1.2, 1.0, 0.9]}}}, "in_rev-vdW-DF2": {"apart": {"SiH2CH3*": "Si to 1 Co and 1 Si; H to 1 Co", "CH3*": "C to 1 Si", "SiH2*": "Si to 1 Co and 2 Si; H to 1 Co"}, "along_the_path": {"before": {"eV_against_the_top_on_the_structures_mesh": -0.74, "parting_C1–Si5_Å": 1.88, "bonded": "Si to 1 Co and 1 Si; H to 1 Si"}, "top": {"eV_against_the_top_on_the_structures_mesh": 0.0, "parting_C1–Si5_Å": 2.28, "bonded": "C to 1 Si; Si to 1 Co and 1 Si"}, "after": {"eV_against_the_top_on_the_structures_mesh": -0.58, "parting_C1–Si5_Å": 3.44, "bonded": "C to 1 Si; Si to 1 Co and 1 Si"}}, "at_the_top": {"bonds_to_the_slab_Å": {"C1–Si(s)": [2.13], "Si5–Co(s)": [2.2], "Si5–Si(s)": [2.5]}, "own_bonds_Å": {"C1–H2": 1.1, "C1–H3": 1.1, "C1–H4": 1.11, "C1–Si5": 2.28, "Si5–H6": 1.5, "Si5–H7": 1.5}, "bader_charge_e": -0.14, "bader_charges_e": {"C1": -0.71, "H2": 0.06, "H3": 0.04, "H4": 0.04, "Si5": 1.69, "H6": -0.66, "H7": -0.62}, "work_function_eV": {"clean": 5.09, "with_it": 4.65}, "d_band_centre_of_the_bonded_atoms_when_clean_eV": -1.17, "largest_move_of_a_slab_atom_Å": 0.21, "wavenumbers_cm-1": "146i 83 149 155 268 329 362 431 603 650 710 745 911 1199 1359 1378 2105 2115 2890 2935 3024", "structure_Å": "C1 0.00 0.00 2.09; H2 0.92 -0.50 1.75; H3 -0.66 -0.75 2.56; H4 0.37 0.70 2.86; Si5 -1.32 1.84 1.88; H6 -0.21 2.79 2.21; H7 -2.00 1.50 3.17; Si(s) -0.69 0.22 0.09; Co(s) -2.47 1.70 0.01"}}, "run_times": ["a search for a fragment's poses with the learned potential PET-MAD (97 atoms): 282 s on 16 vCPUs (AMD EPYC).", "a search for a step's saddles with the learned potential PET-MAD (97 atoms): 1,227 s on 16 vCPUs (Intel Xeon).", "rev-vdW-DF2 search for a saddle and its ends in our DFT code, with the learned potential PET-MAD choosing the steps, 2 runs (97 atoms): 857 to 1,002 s each on 16 vCPUs (AMD EPYC, Intel Xeon).", "rev-vdW-DF2 relaxation of a slab in our DFT code (90 atoms): 25 s on 16 vCPUs (AMD EPYC).", "rev-vdW-DF2 single point on a slab in our DFT code, with a search for lower electronic states, 3 runs (90 to 97 atoms): 59 to 470 s each on 16 vCPUs (AMD EPYC, Intel Xeon).", "r²SCAN+rVV10 single point on a slab in our DFT code, with a search for lower electronic states, 2 runs (90 to 97 atoms): 132 to 159 s each on 16 vCPUs (AMD EPYC).", "optB88-vdW single point on a slab in our DFT code, with a search for lower electronic states, 2 runs (90 to 97 atoms): 93 to 154 s each on 16 vCPUs (Intel Xeon).", "RPBE single point on a slab in our DFT code, with a search for lower electronic states, 2 runs (90 to 97 atoms): 38 to 50 s each on 16 vCPUs (AMD EPYC).", "searches for saddles and their ends with a learned potential, and not DFT (97 atoms): 25 s on one shared H100.", "rev-vdW-DF2 force constants of an adsorbate by finite differences in our DFT code, 2 runs (97 atoms): 603 to 676 s each on 16 vCPUs (Intel Xeon)."]}